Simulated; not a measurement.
{"formula": "NaCa2Si3O8(OH)", "space_group": "P-1", "property": "point defect", "of": {"defect": "Ca vacancy", "site": ["Ca", "2i", 0.3588, 0.4159, 0.1528]}, "method": {"name": "HSE06 supercell at one k-point, with the atoms held where r²SCAN left them after a search in PBEsol, and corrected for its size", "program": "VASP 6.6.1, with our DFT code for the band gap and the permittivities, and pydefect 0.10.1 for the correction", "known_error": "This sort of defect wasn't checked systematically, but donors' levels deeper than 0.1 eV were 0.3 eV from measured ones on average, and anion vacancies' 0.5 eV; it binds localised holes less deeply than our study in r²SCAN, by up to 2 eV in the widest gaps."}, "notes": ["Only the nearest neighbours are listed, so longer bonds may be left out.", "The remaining notes are on the crystal's structure and ground state.", "The gap in r²SCAN is typically 20 to 30% too narrow, by our tests."], "caution": "Some of these results are doubtful; see the notes after them.", "structure": {"cell": {"a": 7.027, "b": 7.033, "c": 7.971, "alpha": 102.44, "beta": 95.27, "gamma": 90.71}, "sites": [["Na", "2i", 0.1579, 0.2444, 0.4459], ["Ca", "2i", 0.3572, 0.9049, 0.1441], ["Ca", "2i", 0.3588, 0.4159, 0.1528], ["H", "2i", 0.032, 0.1354, 0.1639], ["Si", "2i", 0.1536, 0.5466, 0.784], ["Si", "2i", 0.1637, 0.0989, 0.7797], ["Si", "2i", 0.3552, 0.7645, 0.5486], ["O", "2i", 0.0405, 0.9946, 0.1858], ["O", "2i", 0.0431, 0.3464, 0.1808], ["O", "2i", 0.1137, 0.3085, 0.7346], ["O", "2i", 0.2256, 0.5895, 0.6022], ["O", "2i", 0.2263, 0.9644, 0.5986], ["O", "2i", 0.3224, 0.6038, 0.9388], ["O", "2i", 0.3267, 0.1125, 0.936], ["O", "2i", 0.3746, 0.7132, 0.3458], ["O", "2i", 0.4461, 0.2028, 0.3296]], "relaxed_in": "r²SCAN", "starting_structure": "a measured one from the Crystallography Open Database"}, "values": {"host_band_gap_eV": 6.76, "stable_charges": null, "transition_levels": [{"charges": "+2/+1", "above_valence_band_eV": null, "below_conduction_band_eV": null}, {"charges": "+1/-1", "above_valence_band_eV": null, "below_conduction_band_eV": null}, {"charges": "-1/-2", "above_valence_band_eV": 1.86, "below_conduction_band_eV": 4.9}]}, "ground_state": {"method": "r²SCAN", "program": "our DFT code", "energy_above_hull_meV_per_atom": 0, "magnetic_order": "none"}, "notes_on_the_results": {"notes": ["Charges from +4 to −2 were calculated, in a supercell of 96 atoms whose images lie 10.0 Å apart. There, at one mean-value k-point, away from Γ, VASP relaxed 51 defect structures with PBEsol, and then, with r²SCAN, the best at each charge that the defect held. A relaxation stops, often at its first step in the second functional, once it is predicted to gain under 4 meV more in the first or 8 meV in the second, and that gain is counted. One that runs out of steps may have up to 50 meV left. The size correction (after Kumagai and Oba) uses a static permittivity of 5.9 to 8.0 by axis. Of two sites it is on the one that is lowest at a charge of −2, by 0.17 eV in PBEsol. Its other charges were started only there, and on another site its levels may differ.", "VASP then ran HSE06 on four of the defect's structures and on the perfect cell, with the atoms held. Those are the states that were stable in r²SCAN or might become so, and the hybrid hasn't tested any other charge. The valence-band top is the perfect cell's highest level, moved by r²SCAN's step from its k-point to the true top, and the gap of 6.8 eV is HSE06's by our DFT code.", "As the Fermi level rises through the gap, the defect's charge seems to go from +2 to +1, then −1, then −2. (+2/+1) isn't settled, and came out 1.09 eV above the valence-band top and 5.67 eV below the conduction-band bottom. (+1/−1) isn't settled: at a charge of 0, a further hole may well be held like the one before it, but this method can't show by how much. Whatever that state's energy, the charges +1 and −1 cross 1.36 eV above the valence-band top and 5.40 eV below the conduction-band bottom, so the acceptor level is at least that deep. The charge of +1 may not be stable at all, since the state at a charge of 0 may lie lower. (−1/−2) lies 1.86 eV above the valence-band top and 4.90 eV below the conduction-band bottom.", "Counting from the valence-band top, the study from r²SCAN's energies, in the same gap, has (+2/−1) unsettled at 0.82 eV; (−1/−2) at 2.95 eV. That study's energy at a charge of −1 isn't plain r²SCAN's, whose self-interaction tends to spread a carrier. The trapped hole's energy is taken from its orbital, as calculated in the same structure without that carrier. Not all of that study's levels are settled.", "At a charge of −2, its 6 nearest O (at first 2.31 to 2.43 Å away) move about 0.2 Å outwards. At a charge of −1, with one unpaired electron and 80% of the atoms' spin on one O, its 6 nearest O (at first 2.31 to 2.43 Å away) move by up to 0.3 Å outwards. At a charge of +1, with one unpaired electron and 74% of the atoms' spin on one O, one O atom nearby moves 3.1 Å, into the empty site, and then has 1 O at 1.37 Å. At a charge of +2, one O atom nearby moves 3.1 Å, into the empty site, and then has 2 O at 1.47 Å.", "At a charge of +1, HSE06 leaves a force of 1.2 eV/Å, net of any in the perfect cell, on an atom, so that state might gain up to some tenths of an eV by relaxing. With self-interaction taken out, the study in r²SCAN traps a hole 2.95 eV from the valence-band top, at a charge of −1. Methods can differ by half an eV or more on such a carrier, even on one structure.", "At a charge of +3 and +2 at least one starting structure didn't settle, or rearranged the whole cell, and is left out. At a charge of 0 or above, the vacancy's holes can bond the anions around it in many ways. So further starting structures brought those anions together, or moved one towards the empty site. The most promising new structures, if any, were also relaxed in r²SCAN, and count where it finds them clearly lower. A still lower one isn't ruled out.", "HSE06 often makes so wide a gap too narrow, by a few tenths of an eV or, in the widest, by over 2 eV, so levels may lie further from one edge or both than is given, and one just inside the true gap may be missed."]}, "run_times": {"this_property": ["Our DFT code, r²SCAN single point (32 atoms, 24 k-points): 13 s on 4 vCPUs (Intel Xeon 6975P-C).", "Our DFT code, HSE06 single point with band energies (32 atoms, 18 k-points, bands at 3 k-points): 2.7 min on 16 vCPUs (AMD EPYC).", "Our DFT code, r²SCAN single point with band energies (32 atoms, 48 k-points, bands at 4 k-points): 10 s on 16 vCPUs (AMD EPYC).", "Our DFT code, r²SCAN DFPT Γ-point phonons, permittivity and Born charges with their ground state (32 atoms, 24 k-points, further k-points of its own for the field's response): 69 s on 16 vCPUs (AMD EPYC).", "pydefect, finite-size charge corrections, 49 runs: 2 to 5 s each on 4 vCPUs (AMD EPYC), summing to 2.3 min.", "Its runs, timed or not, include those on the perfect crystal, and the semilocal search for the defect's structures."]}}